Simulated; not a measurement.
{"formula": "InAl3As4", "space_group": "P-43m", "property": "point defect", "of": {"defect": "In vacancy"}, "method": {"name": "HSE06 supercell at one k-point, with the atoms relaxed from where r²SCAN left them after a search in PBEsol, and corrected for its size, with r²SCAN's changes of energy in a larger supercell of 96 atoms", "program": "VASP 6.6.1, with our DFT code for the band gap and the permittivities, and pydefect 0.10.1 for the correction", "known_error": "This sort of defect wasn't checked systematically, but donors' levels deeper than 0.1 eV were 0.3 eV from measured ones on average, and anion vacancies' 0.5 eV; those tests had no larger supercell and no relaxation in the hybrid."}, "notes": ["At a charge of −1 or above, the vacancy's holes can bond the anions around it in many ways. So further starting structures brought those anions together, or moved one towards the empty site. The most promising new structures, if any, were also relaxed in r²SCAN, and count where it finds them clearly lower. A still lower one isn't ruled out.", "The remaining notes are on the crystal's structure and ground state.", "The gap in r²SCAN is typically 20 to 30% too narrow, by our tests."], "caution": "Some of these results are doubtful; see the notes after them.", "structure": {"cell": {"a": 5.78}, "sites": [["In", "1a", 0, 0, 0], ["Al", "3c", 0, 0.5, 0.5], ["As", "4e", 0.2606, 0.2606, 0.2606]], "relaxed_in": "r²SCAN", "starting_structure": "an ordered model of a disordered alloy, made by putting other elements into a structure from the Materials Project or the Crystallography Open Database and relaxing it with the learned potential PET-OMat"}, "values": {"host_band_gap_eV": 2.18, "stable_charges": null, "transition_levels": [{"charges": "+3/0", "above_valence_band_eV": null, "below_conduction_band_eV": null}, {"charges": "0/-1", "above_valence_band_eV": null, "below_conduction_band_eV": null}, {"charges": "-1/-2", "above_valence_band_eV": 0.98, "below_conduction_band_eV": 1.19}, {"charges": "-2/-3", "above_valence_band_eV": 1.36, "below_conduction_band_eV": 0.82}]}, "ground_state": {"method": "r²SCAN", "program": "our DFT code", "energy_above_hull_meV_per_atom": 11, "magnetic_order": "none"}, "notes_on_the_results": {"notes": ["Charges from +3 to −3 were calculated, in a supercell of 48 atoms whose images lie 10.0 Å apart. There, at one mean-value k-point, away from Γ, VASP relaxed about 34 defect structures with PBEsol, and then, with r²SCAN, the best at each charge that the defect held. A relaxation stops, often at its first step in the second functional, once it is predicted to gain under 4 meV more in the first or 8 meV in the second, and that gain is counted. One that runs out of steps may have up to 50 meV left. The size correction (after Kumagai and Oba) uses a static permittivity of 11.2.", "VASP then relaxed the perfect cell and seven of the defect's structures in HSE06, on the same lattice. The perfect cell's atoms hardly moved. The valence-band top is the perfect cell's highest level, moved by r²SCAN's step from its k-point to the true top, and the gap of 2.2 eV is HSE06's by our DFT code.", "The study in r²SCAN has these doubts. The closed shell at a charge of +1 came out unstable beside a stable open one, from whose structure it wasn't started. So a lower form or spin of it may have been missed, and its energy and levels aren't settled. The hybrid started only from its structures, so a level beside a charge of +1 isn't settled here either.", "With r²SCAN, VASP also relaxed the states that are stable or nearly so in a larger supercell, of 96 atoms whose images lie 14.2 Å apart, and corrected them likewise. That changed their energies by −0.05 eV at +3, −0.11 eV at +2, −0.09 eV at +1, −0.08 eV at 0, −0.13 eV at −1, −0.14 eV at −2 and −0.12 eV at −3. HSE06 wasn't run in that cell, and its energies at those charges are given the same changes.", "The level (−1/−2) lies 0.98 eV above the valence-band top and 1.19 eV below the conduction-band bottom. (−2/−3) lies 1.36 eV above the valence-band top and 0.82 eV below the conduction-band bottom.", "At a charge of −3, its 4 nearest As (at first 2.61 Å away) move about 0.3 Å inwards. At a charge of −2, with one unpaired electron and 63% of the atoms' spin on one As, its 4 nearest As (at first 2.61 Å away) move by 0.1 to 0.4 Å inwards. At a charge of −1, with two unpaired electrons and 63% of the atoms' spin on two As, its 4 nearest As (at first 2.61 Å away) move by 0.1 to 0.4 Å inwards. At a charge of 0, with three unpaired electrons and 76% of the atoms' spin on four As, its 4 nearest As (at first 2.61 Å away) move about 0.15 Å inwards. At a charge of +3, one As atom nearby moves 2.4 Å, into the empty site, and then has 3 As at 2.47 Å.", "At a charge of +1 it can rearrange, but the best such structure that was found misses being stable by 0.04 eV where it comes nearest: one As atom nearby moves 2.5 Å, into the empty site, and then has 3 As at 2.49 Å.", "The defect's own relaxation in HSE06 gained 0.02 eV at +3, 0.01 eV at +2, 0.02 eV at +1, 0.00 eV at 0, 0.03 eV at −1, 0.07 eV at −2 and 0.01 eV at −3.", "Where this defect's charge is +3 or +2, an atom has left its site, or a carrier lies some way off, so the defect has no clear centre. The size correction's point charge is then put at whichever of several places, among the defect's parts, makes the correction largest. One point charge describes so extended a defect only roughly, so those energies and their levels are less sure.", "Each charge's spin was chosen at a k-point that splits degenerate levels, and in PBEsol unless another came close there, so a higher one may be the true one. At a charge of +3 it has in effect become As on In's site beside a vacancy of As. No barrier to that change was calculated, so a plain vacancy may persist, with other levels. Only the nearest neighbours are listed, so longer bonds may be left out.", "Separate calculations, on this crystal or similar ones, suggest that, at a charge of +1, −1 or −3, the vacancy may have a lower structure than this search found. So the values that this is estimated to change most aren't given, and others may be off by some tenths of an eV. The other values and notes are for the structures that were found, which may persist behind a barrier that wasn't calculated."]}, "run_times": {"this_property": ["Our DFT code, r²SCAN single point (8 atoms, 54 k-points): 5 s on 4 vCPUs (AMD EPYC).", "Our DFT code, HSE06 single point (8 atoms, 54 k-points): 14 s on 16 vCPUs (AMD EPYC).", "Our DFT code, r²SCAN single point with band energies (8 atoms, 5×5×5 k-mesh, bands at 4 k-points): 5 s on 4 vCPUs (AMD EPYC).", "Our DFT code, r²SCAN DFPT Γ-point phonons, permittivity and Born charges with their ground state (8 atoms, 5×5×5 k-mesh, further k-points of its own for the field's response): 29 s on 16 vCPUs (AMD EPYC).", "pydefect, finite-size charge corrections, 53 runs: 1 to 5 s each on 4 vCPUs, summing to 2.2 min.", "Its runs, timed or not, include those on the perfect crystal, and the semilocal search for the defect's structures."]}}